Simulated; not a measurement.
{"formula": "EuNpO3", "space_group": "Pnma", "property": "orbital make-up of the electronic states", "method": {"name": "r²SCAN+U (U = 1 eV on Np), with Löwdin's projections of the states", "program": "dft", "known_error": "We haven't tested it with a U on an f shell, and without a U another choice of orbitals often changes a share by 10 to 60% of itself, and typically moves a centre by 0.1 eV, or by 0.3 for an early metal's d and 0.7 for a metal's p."}, "notes": ["The DFT code projects the states on free atoms' orbitals, made orthogonal by Löwdin's method, and our own script averages over energy, so counts and shares are approximate.", "A shell's centre is the mean energy of the middle 80% of its filled states, over all its element's atoms, and its marks are the means around their 10% and 90% points. Its count includes its share of the bonds, so a formally empty shell has one too.", "What a shell has below the lowest energy that is counted, as in the 2s bands of N, O and F, is left out, so its count can be short.", "Energies are from the valence-band top, and states are counted down to −12 eV. A shell may have gaps between its marks, so its centre is a mean and needn't be a level. Weight in a distant band can pull a mark far out, and the centre too.", "The U lowers the filled states of the shell that it acts on and raises the empty ones, so these figures depend on its size.", "In reality the 5f states of Np are much changed by spin–orbit coupling and by correlation, which are left out, so their figures are only a rough guide.", "The shares of the highest filled and the lowest empty state are means over any states that are degenerate with them. Those within 0.3 eV can differ, since a flatter band nearby can outweigh that state.", "The rest of the states lies in shells that aren't named, such as most elements' outer s, or in no orbital, as between the atoms. Most metals' empty p shells aren't projected on, so their neighbours' counts and shares take in part of that weight.", "The d shells of Eu and Np are wide enough to take in part of the neighbours' states, so their weight in the filled states can be too high.", "These states are calculated without spin–orbit coupling, which would split Eu 4f, and could mix or swap the make-up of the band edges.", "The remaining notes are on the crystal's structure and ground state.", "r²SCAN can make the volume of a compound of divalent Eu 5% too small.", "The ground state's moments on neptunium are the spins alone, without the orbital moments that spin–orbit coupling brings. The real moments on neptunium, and their order, may be quite different, or they may vanish.", "r²SCAN puts europium's filled 4f states too high, so the real gap may be much wider than r²SCAN's.", "The ground state's two gaps alone don't show whether spin–orbit coupling has inverted the bands.", "With spin–orbit coupling a gap in r²SCAN+U is usually too narrow, unless the bands are inverted, so it needn't be nearer the real one than the gap without.", "r²SCAN+U can choose the wrong magnetic order, or give one to a crystal that really has none."], "caution": "The crystal's structure or ground state is in some doubt; see the notes after the results.", "structure": {"cell": {"a": 6.144, "b": 8.565, "c": 5.947}, "sites": [["Eu", "4c", 0.0513, 0.25, 0.4826], ["Np", "4a", 0, 0, 0], ["O", "4c", 0.4467, 0.25, 0.6232], ["O", "8d", 0.1994, 0.5668, 0.6975]], "relaxed_in": "r²SCAN+U (U = 1 eV on Np)", "starting_structure": "a calculated one from the Materials Project"}, "values": {"filled_shells": {"Eu 5d": {"electrons_per_atom": 0.9, "centre_eV": -5.09, "lower_mark_eV": -6.2, "upper_mark_eV": -2.9}, "Eu 4f": {"electrons_per_atom": 6.8, "centre_eV": -0.13, "lower_mark_eV": -0.2, "upper_mark_eV": 0.0}, "Np 6d": {"electrons_per_atom": 1.4, "centre_eV": -5.68, "lower_mark_eV": -6.4, "upper_mark_eV": -4.2}, "Np 5f": {"electrons_per_atom": 3.8, "centre_eV": -2.44, "lower_mark_eV": -5.0, "upper_mark_eV": -1.5}, "O 2p": {"electrons_per_atom": 4.7, "centre_eV": -4.94, "lower_mark_eV": -6.2, "upper_mark_eV": -3.9}}, "shares_within_0.3_eV_of_the_valence_band_top_percent": {"Eu 4f": 96, "Np 5f": 2, "O 2p": 1, "Eu 5d": 1}, "shares_within_0.3_eV_of_the_conduction_band_bottom_percent": {"Np 5f": 75, "Eu 4f": 10, "Eu 5d": 8, "O 2p": 3, "Np 6d": 2, "the rest": 1}, "shares_of_the_highest_filled_state_percent": {"Eu 4f": 95, "O 2p": 2, "Np 5f": 1, "Eu 5d": 1}, "shares_of_the_lowest_empty_state_percent": {"Np 5f": 81, "Eu 5d": 11, "Eu 4f": 7, "the rest": 1}, "other_spins_edge_below_the_valence_band_top_eV": 3.54, "other_spins_edge_above_the_conduction_band_bottom_eV": 0.94, "top_and_bottom_have_opposite_spins": false}, "ground_state": {"method": "r²SCAN+U", "program": "dft", "energy_above_hull_meV_per_atom": 22, "magnetic_order": "ferromagnetic"}, "notes_on_the_results": {"notes": ["The remaining notes are on the crystal's structure and ground state.", "The electrons with a U may settle in several states, and this is the lowest that a search found in this cell."]}, "run_times": {"this_property": ["r²SCAN+U single point with density of states (20 atoms, 100 k-points, 630-point k-mesh for the density of states, spin-polarised): 2.2 min on 16 vCPUs (Intel Xeon)."]}}